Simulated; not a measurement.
{"formula": "CuTiF6", "space_group": "C2/c", "property": "magnetic ground state among collinear orders", "method": {"name": "r²SCAN+U (U = 3 eV on Cu and 1.4 eV on Ti)", "program": "dft", "known_error": "It can choose the wrong order, or give one to a crystal that really has none, and on three antiferromagnets of divalent Cu in our tests, r²SCAN with a U made the strongest coupling 1.3 to 1.9 times the measured one. Its competing phases and elements may have used any of our builds. Put on one zero, their energies agreed within 0.13 meV per atom in nine of ten, but about one magnetic run in fifty ended in another state."}, "notes": ["The moments are spins alone, and a site's is that within a sphere whose radius is about 0.4 of its atom's shortest bond.", "A label such as F2 counts that element's sites, in the structure's order.", "In our tests on five chlorides and bromides, the gap in r²SCAN with a U was up to 1.5 eV too narrow. We have tested no fluoride, whose gap may be several eV too narrow.", "With a U, an order of the d orbitals can distort a crystal far more than it really does."], "caution": "Some of these results are doubtful; see the notes after them.", "values": {"magnetic_order": "antiferromagnetic", "kind_of_order_is_decided_in_this_method": true, "net_moment_μB_per_formula_unit": 0.0, "site_moments_μB": {"Cu": [0.83, -0.83], "F2": [0.04, -0.04]}, "list_of_orders": [{"order": "spins opposed in 2/3 of the Cu–Cu pairs at 4.93 Å, 1/4 at 5.35 Å and half at 5.58 Å", "energy_meV_per_magnetic_atom": -0.5}, {"order": "the ground state's order (spins opposed in none of the Cu–Cu pairs at 4.93 Å, all at 5.35 Å and all at 5.58 Å)", "energy_meV_per_magnetic_atom": -0.5}, {"order": "spins opposed in 2/3 of the Cu–Cu pairs at 4.93 Å, half at 5.35 Å and none at 5.58 Å", "energy_meV_per_magnetic_atom": -0.4}, {"order": "spins opposed in 2/3 of the Cu–Cu pairs at 4.93 Å, 1/4 at 5.35 Å and all at 5.58 Å", "energy_meV_per_magnetic_atom": -0.3}, {"order": "parallel spins", "energy_meV_per_magnetic_atom": 0}]}, "structure": {"cell": {"a": 4.934, "b": 8.538, "c": 9.231, "beta": 93.14}, "sites": [["Cu", "4e", 0, 0.3416, 0.25], ["Ti", "4a", 0, 0, 0], ["F", "8f", 0.1392, 0.1594, 0.1193], ["F", "8f", 0.1858, 0.1507, 0.6223], ["F", "8f", 0.2006, 0.4864, 0.1141]], "relaxed_in": "r²SCAN+U (U = 3 eV on Cu and 1.4 eV on Ti)", "starting_structure": "a calculated one from the Alexandria database"}, "ground_state": {"method": "r²SCAN+U", "program": "dft", "energy_above_hull_meV_per_atom": 9}, "notes_on_the_results": {"notes": ["By their coarse meshes of k-points, the list's energies can be several meV off.", "The lowest orders that were compared lie within 1 meV per magnetic atom of each other, so in this method the crystal would order only below about 10 K, if at all, unless other pairs of spins couple more strongly.", "The crystal's relaxation began in space group P-31c with 16 atoms in the primitive cell, and didn't keep that symmetry.", "The crystal lies 9 meV per atom above another structure of this formula, one built by analogy in space group P-1.", "Spins are parallel out to 4.93 Å, and opposed in all of the Cu–Cu pairs at 5.35 Å and in all at 5.58 Å. The spins form alternating (001) layers, 4.6 Å apart.", "This is the lowest state found from 11 collinear starts. The list's distances and energies, per Cu, are from rougher runs with fewer k-points, on the structure relaxed from parallel spins. With the full k-points, and relaxed only where that promised a gain, this state lies 0.5 meV per Cu below parallel spins. Relaxing this order promised next to no gain, so its structure is the one to which the parallel start relaxed. The list leaves out further states, from −0.3 up.", "The electrons with a U may settle in several states, and this is the lowest that a search found in this cell. The orbitals with a U have less symmetry than the starting structure, and the atoms were free to follow. A run that starts from free atoms' orbitals, with high parallel spins, ends instead in a metal. That lies 70 meV per atom above the lowest state that a search of the orbitals finds, with both on a starting guess that a learned potential had relaxed and DFT hadn't."]}}